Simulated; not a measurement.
{"formula": "SbF3", "space_group": "Ama2", "property": "relaxed structure and ground state", "method": {"name": "rVV10", "program": "VASP 6.6.1", "in_general": "The crystal is relaxed with density functional theory in VASP, a plane-wave PAW code, using rVV10, a nonlocal van der Waals functional, with spin. DFT starts from a learned potential's guess (PET-MAD or PET-OMat) where that lies near the starting structure, and from the starting structure too where the guess goes far. A few collinear magnetic orders are tried wherever a moment survives, and the relaxation keeps the starting symmetry unless such an order lowers it. All this is at 0 K, for perfectly ordered crystals, without zero-point energy, spin–orbit coupling or a Hubbard U. VASP gives the energies, forces and stresses, and our own optimiser moves the atoms and the cell, with the stress corrected for the finite cutoff."}, "structure": {"cell": {"a": 7.217, "b": 7.353, "c": 4.768}, "sites": [["Sb", "4b", 0.25, 0.2097, 0], ["F", "4b", 0.25, 0.471, 0.1526], ["F", "8c", 0.068, 0.3089, 0.7126]], "relaxed_in": "rVV10", "starting_structure": "a measured one from the Crystallography Open Database", "before_relaxation": {"space_group": "Ama2", "cell": {"a": 7.26, "b": 7.46, "c": 4.95}, "sites": [["Sb", "4b", 0.25, 0.2138, 0], ["F", "4b", 0.25, 0.4474, 0.153], ["F", "8c", 0.0685, 0.294, 0.7398]]}}, "values": {"volume_Å3_per_atom": 15.81, "density_g_per_cm3": 4.69, "formation_energy_eV_per_atom": -2.433, "band_gap_eV": 4.43, "least_direct_gap_eV": 4.65, "magnetic_order": "none"}, "measured": ["Measured at an unlisted temperature: a = 7.260 Å, b = 7.460 Å and c = 4.950 Å (Journal of the Chemical Society A: Inorganic, Physical, Theoretical, page 2751, 1970; COD 1527327). The relaxed volume is 5.6% smaller. In the measured cell, the relaxed fractional coordinates put every atom within 0.19 Å of its measured place. One Sb atom's 3 nearest F in the measured crystal lie at a mean of 1.92 Å, and in the relaxed one the same atoms lie at a mean of 2.04 Å. Either the calculation or the measurement may be at fault, since published coordinates are often much less sure than the cell."], "notes_on_the_results": {"notes": ["Relaxed SbF₃: space group Ama2, 8 atoms in the primitive cell, 15.81 Å³ per atom, 4.69 g/cm³", "Neighbours: Sb has 6 F (3 at 2.03 to 2.05 and 3 at 2.41 to 2.51 Å). F1 has 2 Sb at 2.05 and 2.41 Å (157° apart). F2 has 2 Sb at 2.03 and 2.51 Å (147° apart).", "The strongest bonds, judged by their lengths, form chains, and the shortest contact between those is Sb–F at 2.51 Å.", "Formation energy: −2.433 eV per atom, from rhombohedral Sb (space group R-3m) and F₂ molecules.", "Magnetism: no moments survive from a start with parallel spins.", "Band gap (rVV10): 4.43 eV, indirect, from a point near k = (0.25, 1, 0) to the zone-boundary point k = (0.5, 0.5, 0.5). The least direct gap is 4.65 eV, at a point near k = (0.27, 0.83, 0). Here k is in the reciprocal axes of the conventional cell."]}, "run_times": {"this_calculation": ["VASP, rVV10 single point (8 atoms, 32 k-points, spin-polarised, light settings): 34 s on 16 vCPUs (Intel Xeon).", "The learned potential PET-OMat, finite-difference Hessian to precondition DFT's relaxation, 2 runs (8 atoms): 8 to 9 s each on 4 vCPUs (AMD EPYC).", "VASP, rVV10 relaxation, 2 runs (8 atoms): 2.4 min (144 k-points, 3 steps) and 4.7 min (32 k-points, 7 steps) on 16 vCPUs.", "VASP, rVV10 single point with band energies (8 atoms, 96 k-points, bands at 116 k-points): 94 s on 16 vCPUs (Intel Xeon).", "Together these used 2.5 vCPU-hours."]}}